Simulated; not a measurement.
{"material": "Ru₂Si on GaSb(001)", "family": "semiconductors under one contact", "design": {"semiconductor": "GaSb", "face": "(001)", "contact": "Ru2Si"}, "name": "Ru₂Si on GaSb(001)", "semiconductor": "GaSb", "semiconductor_face": "(001)", "contact": "Ru2Si", "contact_structure": "Co₂Si type", "contact_space_group": "Pnma", "spin": "none, so any magnetic order is left out", "terminating_element": null, "segregated_element": null, "method": "Periodic cells of alternating semiconductor and contact, each with two interfaces and its own orientation of the contact, which takes the strain. The learned potential PET-MAD chose each cell's endings and arrangement. Our DFT code then relaxed all but the semiconductor's middle in r²SCAN (PAW, 480 eV). A barrier joins r²SCAN's Fermi level to the bulk's HSE06 band edges through the electrostatic potential in that middle, with spin–orbit coupling in the valence edge. It and the interface energy are means of the cell's two interfaces. The interface energy is against the bulk semiconductor and the strained contact, whose strain energy is the learned potential's, at the chemical potentials given, which are in the middle of any range that is left free, and against the pure element for any added atoms. That with no reservoir has each cell at the potentials that favour it least, of those that the two crystals allow. A relaxation has settled once its forces are under 0.12 eV/Å and the next step promises under 0.03 eV, or once they are under 0.35 eV/Å and two steps have gained under 0.03 eV.", "check_against_measurements": {"summary": "The calculated electron barriers were compared with 84 published values, for cleanly laid metals and a few silicides on 16 semiconductors, and their difference between two semiconductors under one contact was 0.42 eV off (root mean square), or 0.38 eV without two partly finished cases. Diamond, SiC, GaN and ZnO were then set aside, as their barriers had been 0.6 to 1.2 eV off in separate checks of changing the contact, and on the other eleven it was 0.30 eV off, against 0.58 eV for predicting none, with barriers that were 0.16 eV too low on average, and nearly 0.4 eV on ZnS, ZnTe and CdTe. The difference between two contacts on one III–V crystal was worse than predicting none, and so was that between two nitrides or other such compounds on Si or Ge. On Ge, counting a later comparison, six of the seven contacts that were calculated under 0.35 eV measure 0.49 to 0.60. The ordered alloys, InAs, GaSb, AlSb, AlP, BP, BAs, BeTe, CdSe, the polar faces of CdS, compound contacts on any of these but Si and Ge, hole barriers, interface energies and the effect of changing the face are unchecked.", "properties": {"electron barrier": {"bar": "missed, with an error in a change of 0.42 eV, against a bar of 0.40 and 1.50 for predicting no change, once two partly finished cases are counted", "least_change_taken_as_resolved": "0.45 eV"}}, "failed": {"a barrier's change between two contacts on one III–V crystal": "an error in a change of 0.22 eV, against a bar of 0.40 and 0.17 for predicting no change", "a barrier's change between two nitrides or other such compounds on Si or Ge": "an error in a change of 0.36 eV, against a bar of 0.40 and 0.26 for predicting no change"}}, "notes": ["with one cell, the barrier is that of the arrangement found, and another search could give a different one", "every interface is clean and at 0 K; the search lets the outer 3 to 4 Å of each crystal mix, which for a reactive metal can take up most or all of the contact, as that may be only 11 Å thick", "the search is short and can miss the lowest arrangement, and the barriers have no image lowering or band bending", "the k-mesh is shifted to leave out the zone's centre, so states at a band's very edge aren't sampled; a negative barrier means that the Fermi level lies in the band, and its size is rough", "VASP supplied the band edges' small steps from the k-mesh to the true extrema, and the spin–orbit shift"], "electron_barrier_eV": 0.38, "hole_barrier_eV": 0.15, "hse06_band_gap_eV": 0.54, "interface_energy_J_per_m2": 1.2, "interface_energy_with_no_reservoir_J_per_m2": 1.22, "values_are": "means over the cells", "cells_without_a_result": 0, "barrier_standard_error_eV": 0.16, "barrier_standard_error_is": "from the difference between a cell's two interfaces", "chemical_potentials_against_the_elements_eV": {"Ga": -0.23, "Sb": -0.23, "Ru": -0.3, "Si": -0.6}, "cells": [{"contact_face": "(010)", "contact_strains_percent": [1.1, -4.5], "area_angstrom2": 112.8, "formula": "Ga47Ru83Sb47Si42", "electron_barrier_eV": 0.38, "hole_barrier_eV": 0.15, "interface_energy_J_per_m2": 1.2, "rough_electron_barriers_at_the_semiconductors_upper_and_lower_faces_from_the_field_in_its_middle_eV": [0.54, 0.23], "k_mesh": [4, 2, 1], "largest_force_eV_per_angstrom": 0.078, "relaxation_settled": true, "thickest_mixed_layer_angstrom": 0.0, "contact_atoms": 125, "contact_atoms_over_3.6_angstrom_from_the_semiconductors": 87, "structure_from_the_learned_potential": {"lattice_angstrom": [[8.672, 0.0, 0.0], [0.0, 13.008, 0.0], [0.391, 6.432, 38.271]], "species": ["Ru", "Ru", "Ru", "Ru", "Ru", "Si", "Ru", "Ru", "Ru", "Ru", "Ru", "Si", "Si", "Si", "Si", "Si", "Ru", "Ru", "Si", "Si", "Si", "Ru", "Si", "Si", "Ru", "Ru", "Ru", "Ru", "Si", "Ru", "Ru", "Ru", "Ru", "Ru", "Ga", "Ru", "Ga", "Ga", "Ga", "Sb", "Sb", "Sb", "Sb", "Sb", "Sb", "Ga", "Ga", "Ga", "Ga", "Ga", "Ga", "Sb", "Sb", "Sb", "Sb", "Sb", "Sb", "Ga", "Ga", "Ga", "Ga", "Ga", "Ga", "Sb", "Sb", "Sb", "Sb", "Sb", "Sb", "Ga", "Ga", "Ga", "Ga", "Ga", "Ga", "Sb", "Sb", "Sb", "Sb", "Sb", "Sb", "Ga", "Ga", "Ga", "Ga", "Ga", "Ga", "Sb", "Sb", "Sb", "Sb", "Sb", "Sb", "Ga", "Ga", "Ga", "Ga", "Ga", "Ga", "Sb", "Sb", "Sb", "Sb", "Sb", "Sb", "Ga", "Ga", "Ga", "Ga", "Ga", "Ga", "Sb", "Sb", "Sb", "Sb", "Sb", "Sb", "Ga", "Ga", "Ga", "Ga", "Sb", "Ga", "Sb", "Sb", "Sb", "Sb", "Ga", "Ga", "Ru", "Ru", "Ru", "Ru", "Ru", "Ru", "Ru", "Ru", "Ru", "Si", "Ru", "Si", "Ru", "Si", "Ru", "Si", "Si", "Si", "Si", "Si", "Si", "Si", "Ru", "Si", "Ru", "Ru", "Ru", "Si", "Ru", "Ru", "Ru", "Ru", "Ru", "Ru", "Ru", "Ru", "Ru", "Ru", "Ru", "Si", "Si", "Si", "Ru", "Ru", "Ru", "Si", "Si", "Si", "Ru", "Ru", "Ru", "Ru", "Ru", "Ru", "Si", "Si", "Si", "Ru", "Ru", "Ru", "Ru", "Ru", "Ru", "Ru", "Ru", "Ru", "Si", "Si", "Si", "Ru", "Ru", "Ru", "Ru", "Ru", "Ru", "Si", "Si", "Si", "Ru", "Ru", "Ru", "Si", "Si", "Si", "Ru", "Ru", "Ru", "Ru", "Ru", "Ru"], "cartesian_positions_angstrom": [[2.644, 10.505, -14.92], [7.828, 11.295, -14.798], [2.056, 7.012, -14.764], [8.135, 2.03, -14.829], [5.517, 6.23, -14.804], [6.953, 4.047, -14.822], [5.171, 2.381, -14.835], [7.195, 8.504, -14.842], [2.388, 1.69, -14.823], [8.253, 6.045, -14.865], [1.451, 4.234, -14.806], [1.349, 12.516, -14.751], [4.192, 8.17, -14.744], [3.82, 4.458, -14.69], [0.794, 9.024, -14.713], [6.51, 0.252, -14.652], [5.258, 10.288, -14.616], [4.193, 12.785, -14.511], [0.843, 2.031, -12.948], [6.937, 6.087, -12.882], [7.294, 9.968, -12.857], [2.938, 8.806, -12.764], [3.612, 11.193, -12.775], [1.354, 5.727, -12.798], [5.522, 4.161, -12.793], [8.298, 4.04, -12.812], [3.697, 6.142, -12.767], [0.98, 10.652, -12.783], [4.319, 1.574, -12.734], [5.79, 8.102, -12.611], [0.07, 7.839, -12.628], [5.976, 11.911, -12.479], [2.678, 3.423, -12.447], [2.315, 0.274, -12.448], [8.408, 12.767, -12.452], [6.691, 1.702, -12.393], [5.165, 9.99, -11.034], [4.183, 4.794, -10.775], [3.869, 7.551, -10.764], [1.309, 9.181, -10.677], [6.922, 3.626, -10.588], [7.095, 7.402, -10.398], [6.375, 0.176, -10.184], [2.069, 3.233, -9.898], [2.122, 0.311, -9.885], [4.574, 8.781, -8.698], [8.639, 4.224, -8.494], [8.52, 13.005, -8.524], [4.341, 0.08, -8.431], [8.472, 8.724, -8.442], [4.283, 4.381, -8.364], [4.369, 2.213, -6.87], [4.367, 6.636, -6.939], [4.339, 10.846, -6.974], [-0.046, 2.111, -6.876], [0.027, 6.474, -6.974], [-0.04, 10.878, -6.924], [6.504, 10.84, -5.366], [6.504, 2.168, -5.366], [6.504, 6.504, -5.366], [2.168, 10.84, -5.366], [2.168, 2.168, -5.366], [2.168, 6.504, -5.366], [6.504, 13.008, -3.833], [6.504, 4.336, -3.833], [6.504, 8.672, -3.833], [2.168, 13.008, -3.833], [2.168, 4.336, -3.833], [2.168, 8.672, -3.833], [0.0, 8.672, -2.3], [0.0, 0.0, -2.3], [0.0, 4.336, -2.3], [4.336, 8.672, -2.3], [4.336, 0.0, -2.3], [4.336, 4.336, -2.3], [0.0, 10.84, -0.766], [0.0, 2.168, -0.766], [0.0, 6.504, -0.766], [4.336, 10.84, -0.766], [4.336, 2.168, -0.766], [4.336, 6.504, -0.766], [2.168, 6.504, 0.766], [2.168, 10.84, 0.766], [2.168, 2.168, 0.766], [6.504, 6.504, 0.766], [6.504, 10.84, 0.766], [6.504, 2.168, 0.766], [2.168, 8.672, 2.3], [2.168, 13.008, 2.3], [2.168, 4.336, 2.3], [6.504, 8.672, 2.3], [6.504, 13.008, 2.3], [6.504, 4.336, 2.3], [4.336, 4.336, 3.833], [4.336, 8.672, 3.833], [4.336, 0.0, 3.833], [0.0, 4.336, 3.833], [0.0, 8.672, 3.833], [0.0, 0.0, 3.833], [4.336, 6.504, 5.366], [4.336, 10.84, 5.366], [4.336, 2.168, 5.366], [0.0, 6.504, 5.366], [0.0, 10.84, 5.366], [0.0, 2.168, 5.366], [6.541, 2.163, 6.917], [6.541, 6.362, 6.927], [6.527, 10.867, 6.904], [2.116, 2.116, 6.943], [2.135, 6.457, 6.903], [2.143, 10.849, 6.896], [6.918, 4.252, 8.475], [6.774, 8.7, 8.4], [1.886, 12.931, 8.508], [1.908, 8.696, 8.462], [2.008, 4.36, 8.509], [6.698, 12.973, 8.523], [4.485, 4.081, 9.335], [4.357, 8.443, 9.368], [4.271, 12.85, 9.526], [8.523, 12.638, 10.734], [4.349, 6.201, 10.924], [1.464, 9.776, 10.944], [4.46, 10.67, 10.967], [4.525, 1.95, 11.068], [1.352, 2.306, 11.048], [7.527, 6.622, 11.073], [7.133, 9.66, 11.055], [1.473, 5.351, 11.256], [-0.004, 10.875, 12.65], [4.149, 12.624, 12.842], [0.208, 0.961, 12.911], [2.974, 9.891, 12.918], [5.959, 5.652, 12.994], [7.07, 8.287, 13.107], [1.063, 3.786, 13.14], [3.004, 6.079, 13.189], [3.001, 2.004, 13.219], [7.387, 3.642, 13.27], [5.851, 1.8, 13.247], [1.869, 12.226, 13.245], [5.793, 10.569, 13.254], [6.945, 12.656, 13.263], [0.137, 6.274, 13.326], [1.136, 8.446, 13.383], [4.615, 7.973, 13.394], [4.218, 4.023, 13.383], [4.081, 10.874, 15.045], [7.482, 10.352, 15.043], [6.991, 6.53, 15.101], [1.277, 2.175, 15.125], [2.806, 8.143, 15.196], [4.472, 1.786, 15.225], [1.692, 10.559, 15.185], [5.632, 12.712, 15.211], [7.606, 1.937, 15.224], [1.588, 6.121, 15.281], [2.668, 0.164, 15.272], [2.783, 4.063, 15.276], [5.719, 3.82, 15.246], [8.547, 12.435, 15.228], [8.419, 4.525, 15.395], [4.669, 6.253, 15.354], [8.587, 8.256, 15.398], [5.596, 8.847, 15.401], [6.98, 8.116, 17.565], [1.222, 3.793, 17.465], [4.133, 12.491, 17.4], [7.218, 12.786, 17.226], [1.5, 8.431, 17.276], [4.347, 4.153, 17.258], [8.69, 10.333, 17.287], [2.882, 6.048, 17.347], [5.83, 1.705, 17.271], [1.79, 11.971, 17.268], [4.606, 7.73, 17.332], [7.568, 3.325, 17.359], [0.653, 1.082, 17.254], [3.486, 9.861, 17.229], [6.458, 5.453, 17.286], [6.046, 10.707, 17.329], [0.25, 6.352, 17.445], [3.144, 2.042, 17.322], [4.123, 11.12, 19.393], [7.136, 6.636, 19.457], [1.327, 2.362, 19.392], [8.566, 12.406, 19.321], [2.824, 8.084, 19.374], [5.728, 3.748, 19.316], [5.893, 12.789, 19.382], [0.205, 8.424, 19.388], [3.07, 4.099, 19.376], [5.255, 9.062, 19.364], [8.245, 4.592, 19.446], [2.447, 0.257, 19.353], [7.365, 10.289, 19.364], [1.613, 6.002, 19.475], [4.468, 1.7, 19.331], [7.63, 1.917, 19.343], [1.819, 10.595, 19.351], [4.777, 6.295, 19.285], [7.02, 8.18, 21.266], [1.234, 3.825, 21.426], [4.115, 12.496, 21.473], [7.273, 12.781, 21.4], [1.456, 8.461, 21.494], [4.466, 3.992, 21.401], [8.737, 10.411, 21.408], [3.115, 5.998, 21.452], [5.826, 1.719, 21.419], [1.791, 12.096, 21.43], [4.684, 7.733, 21.409], [7.512, 3.443, 21.484], [0.597, 1.179, 21.408], [3.511, 9.824, 21.445], [6.262, 5.533, 21.55], [6.035, 10.713, 21.383], [0.293, 6.376, 21.464], [3.142, 1.999, 21.346]]}, "structure_relaxed_in_r2scan": {"lattice_angstrom": [[8.672, 0.0, 0.0], [0.0, 13.008, 0.0], [0.37, 6.42, 38.275]], "species": ["Ru", "Ru", "Ru", "Ru", "Ru", "Si", "Ru", "Ru", "Ru", "Ru", "Ru", "Si", "Si", "Si", "Si", "Si", "Ru", "Ru", "Si", "Si", "Si", "Ru", "Si", "Si", "Ru", "Ru", "Ru", "Ru", "Si", "Ru", "Ru", "Ru", "Ru", "Ru", "Ga", "Ru", "Ga", "Ga", "Ga", "Sb", "Sb", "Sb", "Sb", "Sb", "Sb", "Ga", "Ga", "Ga", "Ga", "Ga", "Ga", "Sb", "Sb", "Sb", "Sb", "Sb", "Sb", "Ga", "Ga", "Ga", "Ga", "Ga", "Ga", "Sb", "Sb", "Sb", "Sb", "Sb", "Sb", "Ga", "Ga", "Ga", "Ga", "Ga", "Ga", "Sb", "Sb", "Sb", "Sb", "Sb", "Sb", "Ga", "Ga", "Ga", "Ga", "Ga", "Ga", "Sb", "Sb", "Sb", "Sb", "Sb", "Sb", "Ga", "Ga", "Ga", "Ga", "Ga", "Ga", "Sb", "Sb", "Sb", "Sb", "Sb", "Sb", "Ga", "Ga", "Ga", "Ga", "Ga", "Ga", "Sb", "Sb", "Sb", "Sb", "Sb", "Sb", "Ga", "Ga", "Ga", "Ga", "Sb", "Ga", "Sb", "Sb", "Sb", "Sb", "Ga", "Ga", "Ru", "Ru", "Ru", "Ru", "Ru", "Ru", "Ru", "Ru", "Ru", "Si", "Ru", "Si", "Ru", "Si", "Ru", "Si", "Si", "Si", "Si", "Si", "Si", "Si", "Ru", "Si", "Ru", "Ru", "Ru", "Si", "Ru", "Ru", "Ru", "Ru", "Ru", "Ru", "Ru", "Ru", "Ru", "Ru", "Ru", "Si", "Si", "Si", "Ru", "Ru", "Ru", "Si", "Si", "Si", "Ru", "Ru", "Ru", "Ru", "Ru", "Ru", "Si", "Si", "Si", "Ru", "Ru", "Ru", "Ru", "Ru", "Ru", "Ru", "Ru", "Ru", "Si", "Si", "Si", "Ru", "Ru", "Ru", "Ru", "Ru", "Ru", "Si", "Si", "Si", "Ru", "Ru", "Ru", "Si", "Si", "Si", "Ru", "Ru", "Ru", "Ru", "Ru", "Ru"], "cartesian_positions_angstrom": [[2.661, 10.517, -14.912], [7.884, 11.288, -14.793], [2.113, 7.0, -14.799], [8.162, 1.999, -14.823], [5.496, 6.213, -14.84], [7.004, 4.044, -14.848], [5.167, 2.394, -14.827], [7.203, 8.49, -14.816], [2.404, 1.701, -14.833], [8.279, 6.051, -14.896], [1.466, 4.222, -14.828], [1.344, 12.517, -14.738], [4.229, 8.206, -14.737], [3.81, 4.468, -14.666], [0.814, 8.997, -14.678], [6.534, 0.235, -14.613], [5.303, 10.332, -14.708], [4.208, 12.793, -14.498], [0.835, 2.023, -12.926], [6.902, 6.091, -12.934], [7.368, 9.92, -12.879], [2.915, 8.784, -12.796], [3.67, 11.144, -12.783], [1.464, 5.702, -12.832], [5.576, 4.133, -12.841], [8.358, 4.078, -12.806], [3.763, 6.122, -12.765], [0.989, 10.628, -12.754], [4.322, 1.584, -12.717], [5.783, 8.11, -12.602], [0.086, 7.735, -12.606], [6.05, 11.824, -12.483], [2.699, 3.392, -12.479], [2.321, 0.234, -12.491], [8.444, 12.756, -12.34], [6.692, 1.644, -12.373], [5.261, 9.939, -10.948], [4.265, 4.764, -10.798], [3.852, 7.577, -10.774], [1.328, 9.115, -10.645], [6.946, 3.6, -10.612], [7.122, 7.382, -10.416], [6.356, 0.147, -10.191], [2.068, 3.279, -9.87], [2.098, 0.377, -9.888], [4.466, 8.83, -8.635], [8.622, 4.2, -8.476], [8.501, 12.994, -8.539], [4.314, 0.082, -8.449], [8.43, 8.715, -8.428], [4.249, 4.368, -8.365], [4.37, 2.201, -6.868], [4.352, 6.624, -6.937], [4.319, 10.886, -6.93], [-0.044, 2.084, -6.874], [0.016, 6.461, -6.979], [-0.034, 10.876, -6.925], [6.504, 10.84, -5.366], [6.504, 2.168, -5.366], [6.504, 6.504, -5.366], [2.168, 10.84, -5.366], [2.168, 2.168, -5.366], [2.168, 6.504, -5.366], [6.504, 13.008, -3.833], [6.504, 4.336, -3.833], [6.504, 8.672, -3.833], [2.168, 13.008, -3.833], [2.168, 4.336, -3.833], [2.168, 8.672, -3.833], [0.0, 8.672, -2.3], [0.0, 0.0, -2.3], [0.0, 4.336, -2.3], [4.336, 8.672, -2.3], [4.336, 0.0, -2.3], [4.336, 4.336, -2.3], [0.0, 10.84, -0.766], [0.0, 2.168, -0.766], [0.0, 6.504, -0.766], [4.336, 10.84, -0.766], [4.336, 2.168, -0.766], [4.336, 6.504, -0.766], [2.168, 6.504, 0.766], [2.168, 10.84, 0.766], [2.168, 2.168, 0.766], [6.504, 6.504, 0.766], [6.504, 10.84, 0.766], [6.504, 2.168, 0.766], [2.168, 8.672, 2.3], [2.168, 13.008, 2.3], [2.168, 4.336, 2.3], [6.504, 8.672, 2.3], [6.504, 13.008, 2.3], [6.504, 4.336, 2.3], [4.336, 4.336, 3.833], [4.336, 8.672, 3.833], [4.336, 0.0, 3.833], [0.0, 4.336, 3.833], [0.0, 8.672, 3.833], [0.0, 0.0, 3.833], [4.336, 6.504, 5.366], [4.336, 10.84, 5.366], [4.336, 2.168, 5.366], [0.0, 6.504, 5.366], [0.0, 10.84, 5.366], [0.0, 2.168, 5.366], [6.544, 2.193, 6.914], [6.545, 6.366, 6.939], [6.522, 10.885, 6.89], [2.113, 2.143, 6.935], [2.138, 6.443, 6.899], [2.143, 10.852, 6.896], [6.938, 4.254, 8.512], [6.763, 8.732, 8.382], [1.865, 12.949, 8.503], [1.923, 8.696, 8.464], [1.964, 4.347, 8.51], [6.736, 12.996, 8.52], [4.464, 4.037, 9.305], [4.37, 8.402, 9.414], [4.283, 12.831, 9.454], [8.562, 12.633, 10.736], [4.339, 6.138, 10.915], [1.43, 9.762, 10.951], [4.451, 10.699, 10.96], [4.527, 1.9, 11.083], [1.366, 2.322, 11.074], [7.503, 6.66, 11.069], [7.133, 9.638, 11.071], [1.428, 5.357, 11.307], [-0.016, 10.881, 12.663], [4.138, 12.631, 12.858], [0.216, 0.94, 12.924], [2.95, 9.87, 12.908], [5.959, 5.615, 12.998], [7.042, 8.282, 13.145], [1.063, 3.782, 13.185], [3.013, 6.167, 13.201], [3.007, 2.001, 13.249], [7.422, 3.653, 13.3], [5.869, 1.836, 13.274], [1.875, 12.222, 13.233], [5.787, 10.59, 13.268], [6.936, 12.675, 13.254], [0.103, 6.257, 13.354], [1.163, 8.399, 13.393], [4.644, 7.992, 13.419], [4.175, 4.045, 13.413], [4.076, 10.9, 15.043], [7.512, 10.342, 15.024], [6.998, 6.525, 15.091], [1.286, 2.183, 15.153], [2.813, 8.175, 15.238], [4.506, 1.793, 15.258], [1.694, 10.58, 15.189], [5.666, 12.698, 15.226], [7.617, 1.95, 15.232], [1.612, 6.136, 15.299], [2.678, 0.178, 15.277], [2.798, 4.062, 15.308], [5.724, 3.85, 15.281], [8.558, 12.452, 15.255], [8.445, 4.528, 15.442], [4.662, 6.28, 15.349], [8.625, 8.245, 15.39], [5.575, 8.903, 15.438], [7.015, 8.123, 17.536], [1.227, 3.79, 17.483], [4.132, 12.488, 17.401], [7.202, 12.728, 17.237], [1.471, 8.432, 17.301], [4.35, 4.099, 17.28], [8.668, 10.355, 17.29], [2.921, 6.047, 17.357], [5.852, 1.697, 17.282], [1.758, 11.999, 17.261], [4.628, 7.722, 17.362], [7.533, 3.357, 17.365], [0.598, 1.121, 17.294], [3.455, 9.865, 17.234], [6.412, 5.515, 17.3], [6.022, 10.665, 17.386], [0.254, 6.324, 17.459], [3.128, 2.008, 17.328], [4.159, 11.093, 19.366], [7.123, 6.648, 19.447], [1.332, 2.37, 19.413], [8.584, 12.446, 19.338], [2.816, 8.121, 19.377], [5.737, 3.779, 19.325], [5.922, 12.784, 19.385], [0.189, 8.434, 19.399], [3.064, 4.093, 19.38], [5.288, 8.998, 19.383], [8.264, 4.585, 19.463], [2.465, 0.255, 19.34], [7.378, 10.343, 19.383], [1.626, 6.03, 19.459], [4.492, 1.718, 19.328], [7.627, 1.941, 19.369], [1.816, 10.612, 19.346], [4.751, 6.291, 19.377], [7.001, 8.134, 21.308], [1.267, 3.815, 21.452], [4.131, 12.47, 21.42], [7.265, 12.743, 21.414], [1.431, 8.416, 21.501], [4.425, 4.011, 21.392], [8.743, 10.396, 21.403], [3.028, 6.017, 21.48], [5.834, 1.719, 21.424], [1.788, 12.088, 21.417], [4.641, 7.722, 21.455], [7.551, 3.409, 21.508], [0.588, 1.193, 21.423], [3.471, 9.836, 21.427], [6.292, 5.493, 21.562], [6.02, 10.659, 21.374], [0.269, 6.331, 21.434], [3.154, 1.961, 21.33]]}}], "notes_on_the_results": {"notes": ["the calculated gap is 0.2 to 0.4 eV narrower than the measured one"]}, "run_times": ["structure search with the learned potential PET-MAD (219 atoms): 1,049 s on 16 vCPUs (AMD EPYC).", "r²SCAN relaxation in our DFT code (219 atoms): 290 s on 60 vCPUs (AMD EPYC).", "r²SCAN single point in our DFT code (219 atoms): 454 s on 60 vCPUs (AMD EPYC)."]}